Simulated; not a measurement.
{"formula": "CuCdAlTe3", "space_group": "Cm", "property": "Raman spectrum", "method": {"name": "harmonic modes at Γ, from force constants by displacements in r²SCAN+rVV10, and Born charges and Raman tensors by perturbation theory in r²SCAN, with Placzek's formula for a powder's areas at 532 nm and 300 K, off resonance", "program": "The DFT code, with our own scripts for the modes, their symmetries and their areas", "known_error": "In our tests on 40 insulators, half of 110 measured Raman lines were met within 1.4%, and nine in ten within 7%; the line of largest area was the one that is measured strongest in 8 of 10 crystals (whose spectra we took from memory), and no efficiency was set against a measured one."}, "notes": ["Strongest means of largest area. Widths aren't calculated, and a narrow line may stand taller.", "Only a few kinds of bond are examined in naming a mode's motion, so it may also stretch others.", "The values leave out spin–orbit coupling.", "The remaining notes are on the crystal's structure and ground state.", "r²SCAN+rVV10 puts Cu's and Ag's filled d levels too high, so such a compound's gap is typically 0.6 to 1.1 eV too narrow, and can close."], "caution": "Some of these results are doubtful; see the notes after them.", "values": {"lines_allowed_by_symmetry": 15, "strongest_line_cm-1": 145, "strongest_line_percent_of_area": 33, "strongest_line_efficiency_1e-9_per_cm_per_sr": 2100, "total_efficiency_1e-9_per_cm_per_sr": 6500, "lines": [{"frequency_cm-1": 40, "symmetry": "A″", "area_percent_of_strongest": null, "kinetic_energy_and_motion": "Te 50%, Cd 32%, Cu 18%"}, {"frequency_cm-1": 60, "symmetry": "A″", "area_percent_of_strongest": "<1", "kinetic_energy_and_motion": "Te 72%"}, {"frequency_cm-1": 68, "symmetry": "A′", "area_percent_of_strongest": 19, "kinetic_energy_and_motion": "Te 42%, Cd 36%, Cu 18%"}, {"frequency_cm-1": 74, "symmetry": "A′", "area_percent_of_strongest": 9, "kinetic_energy_and_motion": "Te 49%, Cd 25%, Cu 21%"}, {"frequency_cm-1": 118, "symmetry": "A′", "area_percent_of_strongest": 53, "kinetic_energy_and_motion": "Te 84%"}, {"frequency_cm-1": 131, "symmetry": "A′", "area_percent_of_strongest": 5, "kinetic_energy_and_motion": "Cu 36%, Te 36%, Cd 26%"}, {"frequency_cm-1": 141, "symmetry": "A′", "area_percent_of_strongest": 15, "kinetic_energy_and_motion": "Te 54%, Cu 29%, Cd 15%"}, {"frequency_cm-1": 144, "symmetry": "A″", "area_percent_of_strongest": 32, "kinetic_energy_and_motion": "Te 57%, Cd 43%"}, {"frequency_cm-1": 145, "symmetry": "A′", "area_percent_of_strongest": 100, "kinetic_energy_and_motion": "Te 71%, Cu 16%"}, {"frequency_cm-1": 156, "symmetry": "A′", "area_percent_of_strongest": 19, "kinetic_energy_and_motion": "Te 55%, Cu 29%; stretches Cu–Te"}, {"frequency_cm-1": 164, "symmetry": "A′", "area_percent_of_strongest": 18, "kinetic_energy_and_motion": "Te 56%, Cd 25%, Cu 19%; stretches Cu–Te"}, {"frequency_cm-1": 184, "symmetry": "A″", "area_percent_of_strongest": 16, "kinetic_energy_and_motion": "Cu 61%, Te 39%; stretches Cu–Te"}, {"frequency_cm-1": 253, "symmetry": "A″", "area_percent_of_strongest": 5, "kinetic_energy_and_motion": "Al 83%, Te 17%; stretches Al–Te"}, {"frequency_cm-1": 314, "symmetry": "A′", "area_percent_of_strongest": 6, "kinetic_energy_and_motion": "Al 89%; stretches Al–Te"}, {"frequency_cm-1": 328, "symmetry": "A′", "area_percent_of_strongest": 10, "kinetic_energy_and_motion": "Al 88%; stretches Al–Te"}], "optical_modes_by_where_symmetry_allows_them": {"Raman and infrared": "10A′ + 5A″"}, "mean_electronic_permittivity": 8.42}, "structure": {"cell": {"a": 14.451, "b": 4.342, "c": 6.21, "beta": 115.33}, "sites": [["Cu", "2a", 0, 0, 0], ["Cd", "2a", 0.3326, 0, 0.3168], ["Al", "2a", 0.6598, 0, 0.6341], ["Te", "2a", 0.1513, 0, 0.8802], ["Te", "2a", 0.5046, 0, 0.2199], ["Te", "2a", 0.8347, 0, 0.606]], "relaxed_in": "r²SCAN+rVV10", "starting_structure": "a calculated one, made by putting other elements into a structure from the Materials Project or the Crystallography Open Database and relaxing it with the learned potential PET-OMat"}, "ground_state": {"method": "r²SCAN+rVV10", "program": "dft", "energy_above_hull_meV_per_atom": 16, "magnetic_order": "none"}, "notes_on_the_results": {"notes": ["Its lines under 50 cm⁻¹ aren't counted among the strongest, in the shares or in the efficiencies. They lie close to the laser's own line, and their areas go nearly as the inverse square of an unsure frequency. As calculated, and in percent of the strongest line above 50 cm⁻¹, the area is 30 at 40 cm⁻¹.", "A spectrum might not resolve the strongest and the line at 143.8 cm⁻¹. As one line, they would have an efficiency of 2779 × 10⁻⁹ per cm and steradian, but only vibrations that symmetry makes equal count as one line here.", "In the vibration at 145 cm⁻¹, with the largest move of an atom taken as 0.1 Å, the first-order changes of length include −0.01 to +0.17 Å for Cu–Te (2.55 to 2.59 Å long, and changing most at 2.59), −0.06 to −0.05 Å for Al–Te (2.59 to 2.69 Å long) and −0.11 to +0.09 Å for Cd–Te (2.80 to 2.85 Å long, and changing most at 2.80).", "For the three strongest lines above 50 cm⁻¹, the sites with at least 15% of the kinetic energy are: Te1 (27%), Te3 (25%), Te2 (19%) and Cu (16%) in the A′ line at 145 cm⁻¹; Te1 (34%), Te3 (30%) and Te2 (21%) in the A′ line at 118 cm⁻¹; Te3 (56%) and Cd (43%) in the A″ line at 144 cm⁻¹. An element's sites are numbered in the structure's order.", "With a least direct gap of only 0.99 eV in r²SCAN+rVV10, the Raman strengths are rough, and in our test a gap of 1.2 eV gave ZnO the wrong strongest line. They grow fast as a gap narrows, so any error in the gap shows in them, and a laser of 2.33 eV that is near the real gap, or above it, gives other strengths, by resonance.", "Polar modes are given at their transverse frequencies, with only the Raman area that is scattered within about 15 cm⁻¹ of those. Their longitudinal and oblique waves scatter at other frequencies, up to 341 cm⁻¹, and are left out of the lines, the total and the shares.", "A separate calculation of its harmonic spectrum, by frozen waves, found no imaginary mode at its own wavevectors."]}, "run_times": {"this_property": ["r²SCAN+rVV10 finite-difference Γ-point phonons with their ground state (6 atoms, 135 k-points): 48 s on 16 vCPUs (AMD EPYC).", "r²SCAN DFPT permittivity and Born charges with their ground state (6 atoms, 135 k-points, further k-points of its own for the field's response): 32 s on 16 vCPUs (AMD EPYC).", "r²SCAN DFPT Raman tensors and χ⁽²⁾ with their ground state (6 atoms, 48 k-points, 384-point k-mesh for the density and further k-points of its own for the field's response): 11 min on 16 vCPUs (AMD EPYC).", "Together these used 3.3 vCPU-hours."]}}